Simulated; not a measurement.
{"material": "amorphous Si₀.₇Ti₀.₃O₂ on SiGe₃", "family": "amorphous insulators on silicon, germanium and other cubic channels", "design": {"channel": "SiGe3", "host": "Si", "guest": "Ti", "share": 0.3, "nitrogen": 0}, "what": "one periodic stack of amorphous Si₀.₇Ti₀.₃O₂ and SiGe₃(001), with two interfaces", "formula": "Ti13Ge64O104Si55", "method": "A stack is periodic, with two abrupt interfaces on SiGe₃(001), and has no native oxide, interlayer, hydrogen or fixed charge. The insulator has just enough extra anions to take the electrons of the faces' cut bonds. The channel is an unstrained, ordered cell of eight atoms, and not a random alloy. The insulator was melted and quenched between the faces by the learned potential PET-MAD, with every mass set to 25 u, under restraints that keep the channel whole, its back bonds free of anions, the anions apart and the film unpolarised. Then r²SCAN relaxed it for up to about eight steps at one k-point, with the channel's inner planes held, and lined up the two sides by the potentials at their atoms. The insulator's edges are medians over 6 cells of the glass alone, which PET-MAD quenched and r²SCAN relaxed. They are from PBE0 with 1/ε∞ of exact exchange, in one snapshot of PET-MAD's zero-point and 300 K vibrations. The channel's edges are HSE06's at r²SCAN's lattice, with the valence edge raised as spin–orbit coupling raises r²SCAN's. The code is our DFT code, but for the channel's lattice and spin–orbit shift and the glass's ε∞, which are VASP's.", "check_against_measurements": {"summary": "This method failed its check, against internal photoemission from one group on 12 channels and photoemission from seven groups on silicon. Between channels, a change in the insulator's conduction edge over the channel's valence edge was 0.68 eV off (root mean square), where 0.5 was allowed and predicting no change gives 0.70. A change of insulator was 0.69 eV off for electrons, against 0.64, and 0.87 for holes, against 0.92. Without silica, both were about twice as far off as predicting no change. Against internal photoemission, the conduction edges of insulators other than silica lay 0.5 eV too low on silicon, on average, and 0.5 eV too high on germanium. Barriers for holes were 0.7 eV too high on average, and Al₂O₃'s and HfO₂'s on silicon 0.9 to 2.3 eV too high. Nine of the alloy channels weren't compared, SiGe among them. The channel's gap, which the barrier for electrons subtracts, is unchecked, as are the density, the permittivity and the bonds.", "properties": {}}, "caveats": ["The potential feels no long-range field, and it sets where the ions near the interface end up, and so the interface's dipole. Melting eight pairs again in r²SCAN moved their mean barriers by up to 0.7 eV, and the standard errors leave that out.", "A stack has a gap if r²SCAN gives it over 0.3 eV at its one k-point. The others are averaged in, and the mean is unsound if they are the majority.", "By our own rule, a cell is partly crystallised if its cations' strongest Bragg peak is over half a perfect crystal's. Glassy ones have 0.15 to 0.4 of it, and some lie between.", "The hybrid's gaps of these glasses can miss those of real films by about 2 eV either way. Silica's is 9.9 eV against a measured 8.9 (Afanas'ev and Stesmans, 2000)."], "this_stack": {"electron_barrier_ev": 1.984, "hole_barrier_ev": 4.41, "r2scan_gap_at_one_k_point_ev": 0.558}, "mean_of_all_stacks": {"electron_barrier_ev": 1.945, "hole_barrier_ev": 4.45, "percent_with_a_gap": 100.0}, "partly_crystallised": false, "strongest_bragg_peak_of_the_cations": 0.201, "mean_atom_of_the_channel_faces": {"bonds_to_insulator_anions": 2.062, "bonds_to_insulator_cations": 0.062, "bonds_along_the_face": 0.0, "share_with_under_four_bonds": 0.062}, "largest_force_left_ev_angstrom": 0.095, "quench_ps": 13.8, "structure_from_learned_potential": {"lattice_angstrom": [[11.229, 0.0, 0.0], [0.0, 11.229, 0.0], [0.0, 0.0, 33.655]], "sites_fractional": [["Ge", 0.9618, 0.9639, 0.4198], ["Ge", 0.2651, 0.2583, 0.4118], ["Ge", 0.0273, 0.5227, 0.4145], ["Ge", 0.2265, 0.7421, 0.4142], ["Ge", 0.5268, 0.0047, 0.4168], ["Ge", 0.7027, 0.2423, 0.4261], ["Ge", 0.4684, 0.4708, 0.4154], ["Ge", 0.7521, 0.7587, 0.4041], ["Ge", 0.3818, 0.1181, 0.3743], ["Ge", 0.3656, 0.6224, 0.3752], ["Ge", 0.8601, 0.1292, 0.382], ["Ge", 0.8766, 0.6153, 0.3719], ["Si", 0.127, 0.3759, 0.3735], ["Si", 0.1156, 0.88, 0.3745], ["Si", 0.6201, 0.3719, 0.3749], ["Si", 0.6212, 0.8789, 0.3676], ["Si", 0.2469, 0.9971, 0.3349], ["Si", 0.2476, 0.497, 0.3331], ["Si", 0.7528, 0.0059, 0.3336], ["Si", 0.7456, 0.4933, 0.3341], ["Ge", 0.9961, 0.2449, 0.3366], ["Ge", 0.0003, 0.7502, 0.3328], ["Ge", 0.5015, 0.2494, 0.3328], ["Ge", 0.4955, 0.7455, 0.3333], ["Ge", 0.1264, 0.1236, 0.2919], ["Ge", 0.3736, 0.3764, 0.2919], ["Ge", 0.1264, 0.6236, 0.2919], ["Ge", 0.3736, 0.8764, 0.2919], ["Ge", 0.6264, 0.1236, 0.2919], ["Ge", 0.8736, 0.3764, 0.2919], ["Ge", 0.6264, 0.6236, 0.2919], ["Ge", 0.8736, 0.8764, 0.2919], ["Ge", 0.0014, 0.9986, 0.2493], ["Ge", 0.2486, 0.2514, 0.2493], ["Ge", 0.0014, 0.4986, 0.2493], ["Ge", 0.2486, 0.7514, 0.2493], ["Ge", 0.5014, 0.9986, 0.2493], ["Ge", 0.7486, 0.2514, 0.2493], ["Ge", 0.5014, 0.4986, 0.2493], ["Ge", 0.7486, 0.7514, 0.2493], ["Ge", 0.3736, 0.1236, 0.2076], ["Ge", 0.3736, 0.6236, 0.2076], ["Ge", 0.8736, 0.1236, 0.2076], ["Ge", 0.8736, 0.6236, 0.2076], ["Si", 0.1264, 0.3764, 0.2076], ["Si", 0.1264, 0.8764, 0.2076], ["Si", 0.6264, 0.3764, 0.2076], ["Si", 0.6264, 0.8764, 0.2076], ["Si", 0.2486, 0.9986, 0.1668], ["Si", 0.2486, 0.4986, 0.1668], ["Si", 0.7486, 0.9986, 0.1668], ["Si", 0.7486, 0.4986, 0.1668], ["Ge", 0.0014, 0.2514, 0.1668], ["Ge", 0.0014, 0.7514, 0.1668], ["Ge", 0.5014, 0.2514, 0.1668], ["Ge", 0.5014, 0.7514, 0.1668], ["Ge", 0.1264, 0.1236, 0.1251], ["Ge", 0.3736, 0.3764, 0.1251], ["Ge", 0.1264, 0.6236, 0.1251], ["Ge", 0.3736, 0.8764, 0.1251], ["Ge", 0.6264, 0.1236, 0.1251], ["Ge", 0.8736, 0.3764, 0.1251], ["Ge", 0.6264, 0.6236, 0.1251], ["Ge", 0.8736, 0.8764, 0.1251], ["Ge", 0.0007, 0.9964, 0.0803], ["Ge", 0.2479, 0.2511, 0.0815], ["Ge", 0.0024, 0.5001, 0.0814], ["Ge", 0.2528, 0.75, 0.0829], ["Ge", 0.505, 0.9989, 0.0791], ["Ge", 0.7494, 0.2495, 0.0819], ["Ge", 0.4935, 0.5099, 0.0852], ["Ge", 0.7525, 0.7529, 0.0797], ["Ge", 0.3686, 0.1247, 0.0384], ["Ge", 0.3564, 0.6074, 0.0403], ["Ge", 0.8597, 0.1088, 0.038], ["Ge", 0.8845, 0.6286, 0.0376], ["Si", 0.13, 0.3805, 0.0398], ["Si", 0.1403, 0.8786, 0.0403], ["Si", 0.6294, 0.3976, 0.0485], ["Si", 0.6314, 0.8723, 0.0349], ["Si", 0.2797, 0.9733, 0.9958], ["Si", 0.2157, 0.4848, 0.984], ["Si", 0.7592, 0.9757, 0.9877], ["Si", 0.7381, 0.5156, 0.003], ["Ge", 0.0029, 0.2362, 0.005], ["Ge", 0.0521, 0.7253, 0.9984], ["Ge", 0.5091, 0.2702, 0.0095], ["Ge", 0.4776, 0.7524, 0.0], ["O", 0.3485, 0.1766, 0.6464], ["O", 0.6998, 0.0178, 0.9458], ["O", 0.1223, 0.2118, 0.6607], ["Si", 0.5931, 0.0165, 0.6761], ["Si", 0.4842, 0.4248, 0.7152], ["O", 0.7982, 0.9963, 0.8472], ["O", 0.7116, 0.9047, 0.594], ["O", 0.4834, 0.3407, 0.8264], ["O", 0.9054, 0.3891, 0.5271], ["O", 0.086, 0.8949, 0.5636], ["Si", 0.6957, 0.09, 0.8339], ["O", 0.9786, 0.5986, 0.8656], ["Si", 0.553, 0.4451, 0.8024], ["O", 0.2057, 0.1616, 0.4481], ["Ti", 0.6012, 0.6351, 0.4836], ["O", 0.5273, 0.5026, 0.9097], ["Si", 0.8408, 0.3334, 0.939], ["O", 0.3453, 0.4424, 0.729], ["O", 0.446, 0.1617, 0.7778], ["O", 0.0521, 0.7818, 0.9479], ["O", 0.8267, 0.3227, 0.7678], ["O", 0.1198, 0.0804, 0.5211], ["O", 0.5772, 0.7338, 0.8776], ["O", 0.8479, 0.9975, 0.5364], ["O", 0.2405, 0.9997, 0.9494], ["O", 0.7015, 0.825, 0.5215], ["O", 0.9219, 0.1014, 0.6464], ["O", 0.641, 0.042, 0.7925], ["Ti", 0.9923, 0.9305, 0.5215], ["O", 0.9732, 0.4698, 0.4593], ["O", 0.4168, 0.9327, 0.8777], ["O", 0.8649, 0.8898, 0.9681], ["O", 0.209, 0.9309, 0.7582], ["O", 0.2887, 0.8215, 0.5342], ["O", 0.777, 0.6462, 0.9039], ["Si", 0.9659, 0.8862, 0.9338], ["O", 0.5741, 0.2659, 0.4586], ["Si", 0.3557, 0.638, 0.8124], ["O", 0.6917, 0.7148, 0.6427], ["O", 0.3846, 0.0102, 0.5652], ["O", 0.6473, 0.6889, 0.4362], ["O", 0.3338, 0.818, 0.7041], ["O", 0.6896, 0.4468, 0.8188], ["O", 0.1737, 0.2798, 0.5187], ["O", 0.9446, 0.2476, 0.9552], ["O", 0.543, 0.3958, 0.5353], ["Ti", 0.5675, 0.6125, 0.6444], ["O", 0.0223, 0.0139, 0.9231], ["Si", 0.1219, 0.1842, 0.4865], ["O", 0.9729, 0.9467, 0.7188], ["O", 0.1986, 0.2927, 0.5916], ["O", 0.7899, 0.3241, 0.46], ["Ti", 0.4351, 0.7791, 0.8915], ["Si", 0.1919, 0.3394, 0.9086], ["O", 0.9245, 0.835, 0.8875], ["Si", 0.3719, 0.8249, 0.4958], ["O", 0.8318, 0.7566, 0.8315], ["O", 0.1515, 0.4014, 0.9499], ["O", 0.0852, 0.4037, 0.7515], ["Si", 0.7797, 0.7891, 0.6138], ["Si", 0.2211, 0.195, 0.6263], ["O", 0.8931, 0.8384, 0.639], ["Si", 0.4305, 0.4202, 0.9328], ["O", 0.4353, 0.7028, 0.6416], ["Si", 0.524, 0.0498, 0.7639], ["Si", 0.4661, 0.0484, 0.5287], ["O", 0.5933, 0.5124, 0.6026], ["O", 0.5072, 0.3205, 0.9568], ["O", 0.9955, 0.2356, 0.4706], ["Ti", 0.8854, 0.9647, 0.6723], ["O", 0.8981, 0.422, 0.907], ["Si", 0.5924, 0.3827, 0.5808], ["Si", 0.8872, 0.8896, 0.8394], ["O", 0.4748, 0.7236, 0.4982], ["O", 0.6618, 0.0833, 0.4259], ["O", 0.7448, 0.6095, 0.5085], ["O", 0.721, 0.3163, 0.5796], ["O", 0.5599, 0.4078, 0.7559], ["Si", 0.8079, 0.7242, 0.5295], ["O", 0.497, 0.3038, 0.6054], ["Ti", 0.2355, 0.4228, 0.7687], ["Si", 0.8722, 0.6914, 0.873], ["O", 0.4302, 0.182, 0.5138], ["O", 0.2991, 0.8104, 0.454], ["O", 0.9302, 0.7779, 0.512], ["Ti", 0.6165, 0.1584, 0.9407], ["O", 0.4465, 0.9295, 0.7649], ["O", 0.3816, 0.8753, 0.9897], ["O", 0.931, 0.2696, 0.6993], ["Si", 0.9808, 0.4531, 0.8699], ["O", 0.5197, 0.4997, 0.4647], ["O", 0.4388, 0.956, 0.491], ["Ti", 0.8837, 0.3152, 0.5753], ["O", 0.6219, 0.165, 0.9945], ["Si", 0.3856, 0.8288, 0.659], ["O", 0.337, 0.7371, 0.7783], ["Si", 0.1347, 0.1956, 0.559], ["O", 0.1143, 0.401, 0.8735], ["Ti", 0.0563, 0.984, 0.7627], ["O", 0.2844, 0.87, 0.6273], ["O", 0.7299, 0.2622, 0.9203], ["O", 0.7276, 0.9673, 0.68], ["O", 0.1153, 0.1352, 0.9872], ["O", 0.3621, 0.3623, 0.439], ["Ti", 0.6177, 0.6328, 0.9216], ["O", 0.1665, 0.1971, 0.9103], ["O", 0.595, 0.0911, 0.868], ["Si", 0.3305, 0.8544, 0.7509], ["O", 0.4624, 0.1144, 0.926], ["Si", 0.9159, 0.3542, 0.4808], ["O", 0.4847, 0.571, 0.8075], ["O", 0.9182, 0.3949, 0.8315], ["O", 0.9398, 0.3377, 0.6259], ["O", 0.5624, 0.0721, 0.719], ["Si", 0.4547, 0.0702, 0.8809], ["O", 0.1832, 0.0871, 0.5941], ["O", 0.0225, 0.9752, 0.4668], ["O", 0.9924, 0.9216, 0.8101], ["O", 0.1292, 0.6306, 0.4326], ["O", 0.4997, 0.9168, 0.6619], ["O", 0.2501, 0.5431, 0.8039], ["O", 0.5418, 0.5354, 0.691], ["O", 0.4959, 0.3122, 0.6857], ["Si", 0.391, 0.2357, 0.8144], ["O", 0.6091, 0.0401, 0.5374], ["O", 0.3707, 0.1473, 0.8517], ["O", 0.8019, 0.4149, 0.9763], ["O", 0.3444, 0.6936, 0.8569], ["O", 0.8544, 0.8501, 0.429], ["O", 0.3538, 0.4905, 0.9665], ["Si", 0.1323, 0.0932, 0.9414], ["O", 0.4882, 0.7272, 0.9447], ["O", 0.3335, 0.3647, 0.9018], ["Si", 0.9789, 0.232, 0.6561], ["Si", 0.4825, 0.2317, 0.6463], ["O", 0.0369, 0.1426, 0.7656], ["Ti", 0.4743, 0.3233, 0.4926], ["O", 0.7531, 0.2205, 0.8319], ["O", 0.8206, 0.7036, 0.5772], ["Si", 0.7157, 0.9484, 0.5477], ["O", 0.5816, 0.1276, 0.6458], ["O", 0.2686, 0.2918, 0.7982], ["O", 0.6584, 0.6038, 0.9755], ["Ti", 0.9737, 0.2861, 0.7492], ["Si", 0.7931, 0.3472, 0.8134], ["O", 0.9879, 0.1983, 0.5658], ["Ti", 0.2447, 0.9211, 0.5773], ["O", 0.1568, 0.615, 0.9833]]}, "structure_after_r2scan": {"lattice_angstrom": [[11.229, 0.0, 0.0], [0.0, 11.229, 0.0], [0.0, 0.0, 33.655]], "sites_fractional": [["Ge", 0.9677, 0.9643, 0.4202], ["Ge", 0.2709, 0.2608, 0.4132], ["Ge", 0.039, 0.5261, 0.4177], ["Ge", 0.2335, 0.7455, 0.4145], ["Ge", 0.5357, 0.0133, 0.4104], ["Ge", 0.7199, 0.253, 0.4237], ["Ge", 0.4775, 0.4717, 0.4136], ["Ge", 0.7593, 0.7624, 0.4064], ["Ge", 0.3772, 0.119, 0.3738], ["Ge", 0.3696, 0.6238, 0.376], ["Ge", 0.8675, 0.1283, 0.3831], ["Ge", 0.8797, 0.6124, 0.3759], ["Si", 0.1338, 0.3812, 0.375], ["Si", 0.118, 0.879, 0.3754], ["Si", 0.6234, 0.3713, 0.3739], ["Si", 0.6308, 0.8748, 0.3667], ["Si", 0.2456, 0.9959, 0.3342], ["Si", 0.2512, 0.5002, 0.3328], ["Si", 0.7563, 0.0102, 0.3335], ["Si", 0.7489, 0.4962, 0.3343], ["Ge", 0.9996, 0.2487, 0.3372], ["Ge", 0.0, 0.7484, 0.3338], ["Ge", 0.5015, 0.2495, 0.3323], ["Ge", 0.4974, 0.7465, 0.3329], ["Ge", 0.1264, 0.1236, 0.2919], ["Ge", 0.3736, 0.3764, 0.2919], ["Ge", 0.1264, 0.6236, 0.2919], ["Ge", 0.3736, 0.8764, 0.2919], ["Ge", 0.6264, 0.1236, 0.2919], ["Ge", 0.8736, 0.3764, 0.2919], ["Ge", 0.6264, 0.6236, 0.2919], ["Ge", 0.8736, 0.8764, 0.2919], ["Ge", 0.0014, 0.9986, 0.2493], ["Ge", 0.2486, 0.2514, 0.2493], ["Ge", 0.0014, 0.4986, 0.2493], ["Ge", 0.2486, 0.7514, 0.2493], ["Ge", 0.5014, 0.9986, 0.2493], ["Ge", 0.7486, 0.2514, 0.2493], ["Ge", 0.5014, 0.4986, 0.2493], ["Ge", 0.7486, 0.7514, 0.2493], ["Ge", 0.3736, 0.1236, 0.2076], ["Ge", 0.3736, 0.6236, 0.2076], ["Ge", 0.8736, 0.1236, 0.2076], ["Ge", 0.8736, 0.6236, 0.2076], ["Si", 0.1264, 0.3764, 0.2076], ["Si", 0.1264, 0.8764, 0.2076], ["Si", 0.6264, 0.3764, 0.2076], ["Si", 0.6264, 0.8764, 0.2076], ["Si", 0.2486, 0.9986, 0.1668], ["Si", 0.2486, 0.4986, 0.1668], ["Si", 0.7486, 0.9986, 0.1668], ["Si", 0.7486, 0.4986, 0.1668], ["Ge", 0.0014, 0.2514, 0.1668], ["Ge", 0.0014, 0.7514, 0.1668], ["Ge", 0.5014, 0.2514, 0.1668], ["Ge", 0.5014, 0.7514, 0.1668], ["Ge", 0.1264, 0.1236, 0.1251], ["Ge", 0.3736, 0.3764, 0.1251], ["Ge", 0.1264, 0.6236, 0.1251], ["Ge", 0.3736, 0.8764, 0.1251], ["Ge", 0.6264, 0.1236, 0.1251], ["Ge", 0.8736, 0.3764, 0.1251], ["Ge", 0.6264, 0.6236, 0.1251], ["Ge", 0.8736, 0.8764, 0.1251], ["Ge", 0.9959, 0.9991, 0.0808], ["Ge", 0.2441, 0.2523, 0.0823], ["Ge", 0.9988, 0.5019, 0.0821], ["Ge", 0.2507, 0.7517, 0.0831], ["Ge", 0.5017, 0.0002, 0.0797], ["Ge", 0.7463, 0.2503, 0.0828], ["Ge", 0.49, 0.5126, 0.0859], ["Ge", 0.7495, 0.7538, 0.0804], ["Ge", 0.3611, 0.1242, 0.0391], ["Ge", 0.3476, 0.6032, 0.0407], ["Ge", 0.8505, 0.1088, 0.0384], ["Ge", 0.8759, 0.6266, 0.0379], ["Si", 0.1223, 0.3787, 0.041], ["Si", 0.1314, 0.8779, 0.0413], ["Si", 0.6221, 0.3956, 0.0497], ["Si", 0.6232, 0.8692, 0.0357], ["Si", 0.271, 0.9718, 0.9982], ["Si", 0.2068, 0.4842, 0.9872], ["Si", 0.7469, 0.9756, 0.99], ["Si", 0.727, 0.5133, 0.0045], ["Ge", 0.9922, 0.2369, 0.0066], ["Ge", 0.0417, 0.7244, 0.0001], ["Ge", 0.5032, 0.2661, 0.0115], ["Ge", 0.4673, 0.7501, 0.0022], ["O", 0.3372, 0.1877, 0.6476], ["O", 0.6852, 0.0126, 0.9478], ["O", 0.111, 0.2212, 0.6604], ["Si", 0.585, 0.0232, 0.6771], ["Si", 0.4752, 0.4297, 0.7151], ["O", 0.781, 0.9935, 0.8482], ["O", 0.7096, 0.9102, 0.5955], ["O", 0.469, 0.3426, 0.8257], ["O", 0.8868, 0.3885, 0.5236], ["O", 0.086, 0.8993, 0.5635], ["Si", 0.6809, 0.0899, 0.8352], ["O", 0.9629, 0.5976, 0.8685], ["Si", 0.5418, 0.446, 0.802], ["O", 0.2059, 0.1684, 0.4496], ["Ti", 0.602, 0.6384, 0.4841], ["O", 0.5167, 0.4976, 0.9122], ["Si", 0.8269, 0.3298, 0.9402], ["O", 0.3362, 0.4394, 0.7299], ["O", 0.4284, 0.1657, 0.7766], ["O", 0.0351, 0.7769, 0.9492], ["O", 0.8164, 0.3216, 0.7682], ["O", 0.1181, 0.0853, 0.5227], ["O", 0.5654, 0.7277, 0.8791], ["O", 0.8481, 0.0024, 0.5384], ["O", 0.2306, 0.9984, 0.9519], ["O", 0.6999, 0.8305, 0.5235], ["O", 0.9149, 0.1058, 0.6448], ["O", 0.6176, 0.0415, 0.7954], ["Ti", 0.9909, 0.935, 0.5218], ["O", 0.0132, 0.4693, 0.4653], ["O", 0.4085, 0.9311, 0.8781], ["O", 0.8552, 0.8923, 0.9709], ["O", 0.1917, 0.9263, 0.7587], ["O", 0.2937, 0.8301, 0.5352], ["O", 0.7648, 0.6479, 0.9086], ["Si", 0.9529, 0.8849, 0.9355], ["O", 0.6276, 0.2767, 0.4684], ["Si", 0.3445, 0.6382, 0.8115], ["O", 0.685, 0.7196, 0.6439], ["O", 0.3783, 0.0301, 0.5627], ["O", 0.6478, 0.7062, 0.4392], ["O", 0.3188, 0.8195, 0.703], ["O", 0.6771, 0.4449, 0.8195], ["O", 0.1627, 0.2857, 0.5186], ["O", 0.9306, 0.2454, 0.9571], ["O", 0.5373, 0.4085, 0.5361], ["Ti", 0.5592, 0.6185, 0.645], ["O", 0.0127, 0.0114, 0.9257], ["Si", 0.1158, 0.1856, 0.4866], ["O", 0.9579, 0.9493, 0.7192], ["O", 0.1894, 0.3019, 0.5917], ["O", 0.8209, 0.3645, 0.4438], ["Ti", 0.4241, 0.7763, 0.8916], ["Si", 0.1786, 0.3389, 0.9109], ["O", 0.9097, 0.8356, 0.8892], ["Si", 0.3768, 0.8271, 0.4965], ["O", 0.8133, 0.7532, 0.8346], ["O", 0.1416, 0.4001, 0.9526], ["O", 0.0722, 0.4017, 0.7517], ["Si", 0.7745, 0.7925, 0.6148], ["Si", 0.2109, 0.2042, 0.6263], ["O", 0.888, 0.8396, 0.6407], ["Si", 0.4179, 0.4155, 0.9347], ["O", 0.4281, 0.7099, 0.641], ["Si", 0.5081, 0.0535, 0.7638], ["Si", 0.4685, 0.0554, 0.5269], ["O", 0.5877, 0.5152, 0.6047], ["O", 0.4927, 0.3151, 0.959], ["O", 0.9861, 0.2316, 0.4715], ["Ti", 0.8774, 0.9705, 0.6714], ["O", 0.883, 0.4181, 0.908], ["Si", 0.5848, 0.388, 0.5811], ["Si", 0.8695, 0.8864, 0.8402], ["O", 0.4735, 0.7201, 0.5011], ["O", 0.6576, 0.0935, 0.4266], ["O", 0.7439, 0.6141, 0.5101], ["O", 0.7121, 0.3192, 0.5806], ["O", 0.552, 0.4108, 0.7555], ["Si", 0.8057, 0.7296, 0.5307], ["O", 0.4879, 0.3083, 0.6049], ["Ti", 0.2228, 0.4213, 0.7685], ["Si", 0.8565, 0.6905, 0.876], ["O", 0.441, 0.1868, 0.5084], ["O", 0.3053, 0.8138, 0.4547], ["O", 0.9283, 0.7828, 0.5134], ["Ti", 0.6031, 0.1532, 0.9413], ["O", 0.4284, 0.9351, 0.763], ["O", 0.3755, 0.8767, 0.9928], ["O", 0.9174, 0.2695, 0.6984], ["Si", 0.9662, 0.4517, 0.8714], ["O", 0.5309, 0.5013, 0.4626], ["O", 0.4478, 0.9554, 0.4915], ["Ti", 0.8743, 0.3219, 0.5732], ["O", 0.6136, 0.1608, 0.9955], ["Si", 0.3777, 0.8351, 0.6586], ["O", 0.3278, 0.7381, 0.7776], ["Si", 0.1276, 0.2034, 0.5589], ["O", 0.0998, 0.4006, 0.8761], ["Ti", 0.0401, 0.9829, 0.7631], ["O", 0.2832, 0.8843, 0.6263], ["O", 0.716, 0.2579, 0.9219], ["O", 0.7203, 0.9755, 0.6798], ["O", 0.1047, 0.1355, 0.9892], ["O", 0.3862, 0.3518, 0.4382], ["Ti", 0.6035, 0.6294, 0.9244], ["O", 0.154, 0.1962, 0.9127], ["O", 0.5844, 0.0933, 0.8709], ["Si", 0.3155, 0.8546, 0.7497], ["O", 0.4473, 0.1123, 0.9269], ["Si", 0.9236, 0.3628, 0.4778], ["O", 0.4743, 0.5723, 0.8076], ["O", 0.9052, 0.3939, 0.8327], ["O", 0.9277, 0.3453, 0.6251], ["O", 0.56, 0.0778, 0.7207], ["Si", 0.4428, 0.0697, 0.8814], ["O", 0.1752, 0.0959, 0.5947], ["O", 0.0264, 0.983, 0.4677], ["O", 0.9729, 0.9177, 0.8101], ["O", 0.1312, 0.6431, 0.4346], ["O", 0.4921, 0.9207, 0.6657], ["O", 0.239, 0.5426, 0.8034], ["O", 0.5281, 0.5452, 0.6923], ["O", 0.4912, 0.3193, 0.685], ["Si", 0.3764, 0.2372, 0.8142], ["O", 0.6089, 0.0467, 0.5398], ["O", 0.3614, 0.1467, 0.8514], ["O", 0.7871, 0.4131, 0.9769], ["O", 0.3329, 0.6933, 0.8563], ["O", 0.8541, 0.859, 0.4323], ["O", 0.343, 0.489, 0.9679], ["Si", 0.122, 0.0916, 0.9438], ["O", 0.4739, 0.7253, 0.9457], ["O", 0.3206, 0.3617, 0.9036], ["Si", 0.9675, 0.2385, 0.6545], ["Si", 0.4725, 0.2382, 0.646], ["O", 0.0241, 0.1421, 0.7667], ["Ti", 0.499, 0.3273, 0.4905], ["O", 0.7409, 0.2189, 0.8321], ["O", 0.8173, 0.7075, 0.5785], ["Si", 0.7152, 0.9543, 0.5491], ["O", 0.5692, 0.132, 0.6465], ["O", 0.2516, 0.2927, 0.7998], ["O", 0.6427, 0.6023, 0.9786], ["Ti", 0.9617, 0.284, 0.7483], ["Si", 0.7815, 0.3461, 0.8136], ["O", 0.9803, 0.206, 0.566], ["Ti", 0.2441, 0.9333, 0.5756], ["O", 0.1437, 0.613, 0.9847]]}, "definitions": "The barrier for holes is the channel's valence edge less the insulator's, and that for electrons is the insulator's conduction edge less the channel's. By our own rule, the glass's valence edge passes over one filled level for every 20 anions, which in oxides usually puts it 0.2 to 0.7 eV under the highest, and with nitrogen can put it further. Its conduction edge passes over up to as many empty levels that are spread over fewer than ten atoms.", "run_times": ["r²SCAN and HSE06 on the channel's crystal in our DFT code (8 atoms): 227 s on 16 vCPUs (AMD EPYC).", "melt, quench and vibrations of the glass with PET-MAD, 6 runs (111 atoms): 951 to 2,157 s each on 4 vCPUs (AMD EPYC, Intel Xeon).", "r²SCAN relaxation of the glass in our DFT code, 6 runs (111 atoms): 108 to 285 s each on 16 vCPUs (AMD EPYC).", "levels of the glass in our DFT code, once with HSE06 and twice with dielectric-dependent PBE0, 6 runs (111 atoms): 272 to 908 s each on 16 vCPUs (AMD EPYC, Intel Xeon).", "melt and quench of the insulator on the channel with PET-MAD, 10 runs (236 atoms): 783 to 1,520 s each on 16 vCPUs (AMD EPYC, Intel Xeon).", "r²SCAN relaxation of the stack in our DFT code, 10 runs (236 atoms): 188 to 574 s each on 16 vCPUs (AMD EPYC, Intel Xeon)."]}